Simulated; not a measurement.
{"material": "amorphous Zr₅₄Hf₃₈Lu₈ oxide", "nominal_atomic_percent": {"Hf": 12.84, "Lu": 2.7, "O": 66.22, "Zr": 18.24}, "how_its_cells_were_made": "The learned potential PET-MAD-S 1.6 cooled 6 melts of about 99 atoms (starting temperature 4300 to 4400 K) at 95 to 280 K/ps, with its pressure corrected to DFT's, to 45% of their starting temperature, and then to 300 K in a few ps. VASP, in r²SCAN+rVV10 without spin, then relaxed each glass's atoms and volume at 0 K. Springs kept the hot anions from pairing. So fast a quench leaves more disorder than a real glass has, and the composition may really crystallise or unmix.", "cell": "Number 5 of 6. One cell's values scatter about the glass's.", "atoms_in_the_cell": {"Hf": 12, "Lu": 4, "O": 66, "Zr": 18}, "structure": {"method": "A learned potential's quench, last relaxed in r²SCAN+rVV10 by our DFT code.", "cubic_cell_side_angstrom": 10.667, "positions_angstrom": {"Hf": [[8.43, 3.91, 9.52], [6.26, 6.43, 8.12], [7.19, 9.74, 2.35], [9.35, 9.51, 4.97], [9.41, 6.36, 7.45], [6.75, 6.61, 0.9], [6.79, 3.7, 2.53], [8.87, 0.39, 7.77], [4.23, 1.28, 1.52], [0.97, 3.59, 9.35], [10.29, 0.45, 0.14], [4.5, 8.89, 10.56]], "Lu": [[3.56, 4.79, 0.47], [1.36, 9.86, 2.71], [7.48, 3.38, 6.1], [4.46, 4.9, 5.15]], "O": [[3.0, 3.26, 9.52], [6.05, 1.71, 5.77], [4.49, 10.08, 8.81], [3.27, 4.69, 7.06], [4.09, 1.68, 7.65], [1.67, 5.04, 4.73], [7.13, 10.64, 8.9], [3.18, 10.52, 0.37], [0.24, 3.45, 2.62], [0.86, 2.53, 4.84], [3.56, 5.16, 3.07], [4.63, 7.37, 7.27], [10.6, 7.24, 8.93], [10.14, 4.38, 8.19], [1.93, 5.52, 9.47], [6.56, 4.68, 4.36], [5.8, 10.47, 0.89], [8.51, 0.08, 3.59], [10.62, 8.58, 3.71], [5.67, 2.01, 2.72], [3.12, 2.95, 1.56], [5.5, 5.17, 1.53], [4.94, 9.94, 6.22], [6.71, 2.53, 8.36], [2.76, 8.09, 9.04], [7.39, 3.19, 0.56], [3.69, 2.86, 4.58], [7.96, 8.3, 1.1], [0.23, 0.21, 4.49], [1.07, 1.65, 10.05], [2.2, 7.91, 6.24], [8.05, 7.61, 8.38], [8.34, 0.35, 1.0], [5.51, 8.1, 1.81], [5.07, 5.17, 9.42], [2.34, 7.95, 3.42], [10.12, 3.97, 0.02], [4.93, 7.08, 4.52], [0.64, 9.3, 0.6], [1.54, 5.5, 1.32], [8.04, 5.81, 10.29], [8.3, 2.94, 3.6], [4.94, 1.88, 10.28], [2.75, 0.09, 5.62], [7.83, 5.0, 7.91], [3.21, 0.46, 3.03], [8.0, 5.55, 2.32], [0.75, 5.97, 6.76], [9.16, 4.84, 5.73], [9.65, 7.51, 5.74], [3.33, 7.36, 0.73], [10.2, 6.96, 0.75], [5.72, 4.57, 6.84], [0.21, 0.89, 1.99], [9.27, 2.0, 6.51], [10.15, 6.01, 3.61], [7.71, 8.23, 3.95], [5.73, 9.99, 3.83], [5.89, 7.6, 9.88], [1.21, 2.65, 7.48], [10.31, 10.13, 6.74], [7.65, 10.01, 6.39], [7.14, 6.86, 6.13], [9.63, 9.9, 9.31], [9.01, 1.78, 9.47], [1.91, 10.65, 8.05]], "Zr": [[3.96, 7.08, 2.77], [4.72, 3.56, 8.26], [2.18, 3.59, 3.34], [0.36, 4.02, 6.18], [0.89, 7.06, 4.75], [8.24, 6.18, 4.36], [2.99, 1.08, 9.37], [2.59, 6.43, 7.71], [9.09, 8.09, 10.04], [10.21, 5.19, 1.73], [4.49, 0.88, 4.65], [6.13, 8.49, 5.35], [3.22, 9.33, 7.24], [1.36, 7.27, 10.62], [5.84, 0.6, 7.5], [9.93, 1.78, 3.51], [6.99, 1.28, 10.45], [1.06, 0.9, 6.28]]}}, "density": {"method": "The volume that VASP's r²SCAN+rVV10 gave after the learned potential's quench.", "known_error": "It was 4% from the measured density (root mean square) in 45 oxide glasses and dense films.", "g_per_cm3": 7.58}, "thermal_conductivity": {"method": "Calculated by the harmonic theory of Allen and Feldman, in r²SCAN+rVV10 without spin, by our plane-wave PAW DFT code. That relaxed the cell's atoms again at its volume, to 0.003 eV/Å, and found its force constants by perturbation theory, at 500 eV and Γ. They were interpolated to 4×4×4 wavevectors, with the long-ranged forces of the Born charges. A mode's diffusivity sums its couplings to the others by the heat flux, and we gave that sum's delta function a Gaussian's standard deviation of 1.1 meV, which is four spacings of the lower half of the modes. The modes have Bose–Einstein statistics, and the structure is frozen at every temperature. Anharmonicity, the long free paths of sound waves, any electrons' heat and a film's interfaces are left out.", "known_error": "It usually reads low, and it failed its check on films. For about 55 bulk oxide glasses at room temperature, it gave a median 0.8 of the measured value, and 0.65 to 1.1 for eight in ten. About a quarter of those were measured as diffusivities, which we multiplied by our own heat capacities. For 19 oxide and nitride films the median was 0.8 too, but that range was 0.5 to 1.6, and it predicted the changes between one laboratory's films no better than assuming none. In–Zn and In–Ga–Zn oxides read 0.45 to 0.75, and no oxide of Hf or Zr could be checked. Other temperatures are nearly unchecked, and the cold values can be much lower still, as Si₃N₄'s was at 100 K.", "at_300_k_w_per_m_k": 0.955, "along_x_y_and_z_at_300_k_w_per_m_k": [0.977, 0.948, 0.939], "by_temperature_w_per_m_k": {"100 K": 0.464, "150 K": 0.651, "200 K": 0.789, "250 K": 0.887, "300 K": 0.955, "400 K": 1.04, "500 K": 1.08, "600 K": 1.11}}, "dielectric_response": {"method": "Perturbation theory in r²SCAN+rVV10 by our DFT code, on a shifted 2×2×2 mesh, with the ions' part from the harmonic modes at Γ. One soft mode can dominate that part in a cell.", "known_error": "These weren't themselves checked against measurements. In 356 oxide cells both constants were a median 2% above those of a method in VASP, whose static constant erred by about 25% against measured oxides. That one was 1.6 to 1.8 times too high for five of nine films with much La or Zr, and only 0.4 to 0.6 of the four highest measured constants, those of Nb₂O₅, SrTa₂O₆, LaLuO₃ and a bismuth borate.", "electronic_dielectric_constant": 4.67, "static_dielectric_constant": 24.9, "mean_born_charges_e": {"Hf": 5.09, "Lu": 3.89, "O": -2.56, "Zr": 5.14}}, "notes_on_the_results": {"remarks": ["2 of the 6 melts showed Bragg peaks at first, and ended amorphous only when cooled again, faster."]}, "run_times": ["r²SCAN+rVV10 relaxation, perturbation theory with a field and Allen–Feldman sums in our DFT code (100 atoms): 718 s on 16 vCPUs (AMD EPYC)."]}